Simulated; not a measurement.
{"formula": "Ti10CuSn6", "space_group": "P-31m", "property": "orbital make-up of the electronic states", "method": {"name": "r²SCAN, with Löwdin's projections of the states", "program": "our DFT code", "known_error": "In our tests on 61 crystals, our DFT code and VASP agreed within 0.05 eV on a centre and 1 point on a share nine times in ten, but another choice of orbitals often changes a share by 10 to 60% of itself, and typically moves a centre by 0.1 eV, or by 0.3 for an early metal's d and 0.7 for a metal's p."}, "notes": ["Our DFT code projects the states on free atoms' orbitals, made orthogonal by Löwdin's method, and our own script averages over energy, so counts and shares are approximate.", "A shell's centre is the mean energy of the middle 80% of its filled states, over all its element's atoms, and its marks are the means around their 10% and 90% points. Its count includes its share of the bonds, so a formally empty shell has one too.", "Energies are from the Fermi level, and states are counted down to −12 eV, or −17 for Ti 3d, Sn 5s and Sn 5p. A shell may have gaps between its marks, so its centre is a mean and needn't be a level. Weight in a distant band can pull a mark far out, and the centre too.", "Densities of states are of both spins, and are converged to about 5%, except beside narrow peaks and in dips. Those at the Fermi level are averaged over about 0.1 eV, so beside a steep edge they take in its tail.", "The rest of the states lies in shells that aren't named, such as most elements' outer s, or in no orbital, as between the atoms. Most metals' empty p shells aren't projected on, so their neighbours' counts and shares take in part of that weight.", "These states are calculated without spin–orbit coupling, which would split Sn 5p.", "The remaining notes are on the crystal's structure and ground state.", "r²SCAN can give a metal moments that are too large, or that the real one lacks, and can choose the wrong order."], "caution": "The crystal's structure or ground state is in some doubt; see the notes after the results.", "structure": {"cell": {"a": 8.109, "c": 5.539}, "sites": [["Ti", "2c", "1/3", "2/3", 0], ["Ti", "2d", "1/3", "2/3", 0.5], ["Ti", "6k", 0.2567, 0, 0.2656], ["Cu", "1a", 0, 0, 0], ["Sn", "6k", 0.3877, 0, 0.7561]], "relaxed_in": "r²SCAN", "starting_structure": "a calculated one from the Materials Project"}, "values": {"filled_shells": {"Ti 3d": {"electrons_per_atom": 3.0, "centre_eV": -1.4, "lower_mark_eV": -4.1, "upper_mark_eV": -0.3}, "Cu 3d": {"electrons_per_atom": 9.6, "centre_eV": -3.44, "lower_mark_eV": -3.8, "upper_mark_eV": -2.4}, "Sn 5s": {"electrons_per_atom": 1.4, "centre_eV": -7.99, "lower_mark_eV": -9.5, "upper_mark_eV": -4.7}, "Sn 5p": {"electrons_per_atom": 3.2, "centre_eV": -2.9, "lower_mark_eV": -5.4, "upper_mark_eV": -1.2}}, "states_at_the_fermi_level_per_eV_per_atom": 0.69, "mean_states_per_eV_per_atom_in_ranges_from_the_fermi_level": {"−1.5 to 0 eV": 0.91, "−0.3 to 0 eV": 0.75, "0 to 0.3 eV": 0.68, "0 to 1.5 eV": 0.96}, "shares_at_the_fermi_level_percent": {"Ti 3d": 89, "Sn 5p": 4, "Cu 3d": 1, "the rest": 6}, "states_at_the_fermi_level_per_eV_per_atom_of_its_element": {"Ti 3d": 1.03, "Cu 3d": 0.11, "Sn 5s": 0.006, "Sn 5p": 0.079}}, "ground_state": {"method": "r²SCAN", "program": "our DFT code", "energy_above_hull_meV_per_atom": 17, "magnetic_order": "antiferromagnetic", "kind_of_order_is_decided_in_this_method": false}, "notes_on_the_results": {"notes": ["Within 1.5 eV of the Fermi level the density of states, per eV and atom and averaged over about 0.1 eV, is highest (1.80) at the upper end of that range. Within 1.5 eV of the Fermi level it is lowest (0.66) at +0.05 eV.", "The remaining notes are on the crystal's structure and ground state.", "The magnetic order is undecided, since the lowest states are too close to rank with confidence.", "In its magnetic order, a distortion strains the crystal by up to 0.8% and shifts atoms by up to 0.08 Å, which is averaged out in the structure that is given."]}, "run_times": {"this_property": ["Our DFT code, r²SCAN single point with density of states (34 atoms, 80 k-points, 640-point k-mesh for the density of states, spin-polarised): 10 min on 16 vCPUs (AMD EPYC)."]}}